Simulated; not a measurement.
{"formula": "Cs2Hg2I4Br2·H2O", "space_group": "Pc", "property": "electric field gradients and quadrupole couplings", "method": {"name": "r²SCAN+rVV10", "program": "dft", "known_error": "These runs use's own PAW data, which differ from the ground state's."}, "notes": ["The gradients are for atoms at rest. Vzz is the tensor's principal value of largest size. A coupling is the size of eQVzz/h, for the isotope's tabulated quadrupole moment Q (Stone, IAEA, INDC(NDS)-0833, 2021). A site's number counts its element's sites in the structure's order.", "Spin–orbit coupling is left out, which can move the gradients at and beside Hg and I. In our tests it moved some heavy elements' by next to nothing, and Bi's in Bi₂Se₃ by over half.", "Our tests had no ²H. Where water or a CH₃, NH₃ or NH₄ group turns, a measured coupling is an average, and can be far smaller.", "The remaining notes are on the crystal's structure and ground state.", "The gap in r²SCAN+rVV10 is typically 20 to 30% too narrow, by our tests.", "With spin–orbit coupling a gap in r²SCAN+rVV10 is usually too narrow, so it needn't be nearer the real one than the gap without."], "caution": "Some of these results are doubtful; see the notes after them.", "structure": {"cell": {"a": 7.374, "b": 13.279, "c": 8.786, "beta": 93.02}, "sites": [["Cs", "2a", 0, 0.1797, 0], ["Cs", "2a", 0.4647, 0.3009, 0.6386], ["Hg", "2a", 0.9228, 0.1375, 0.4939], ["Hg", "2a", 0.9187, 0.4383, 0.3486], ["O", "2a", 0.4304, 0.1882, 0.967], ["H", "2a", 0.4585, 0.1171, 0.9646], ["H", "2a", 0.4863, 0.2106, 0.0635], ["I", "2a", 0.2354, 0.0756, 0.3718], ["I", "2a", 0.2337, 0.4048, 0.2243], ["I", "2a", 0.6782, 0.448, 0.9866], ["I", "2a", 0.6975, 0.0338, 0.6775], ["Br", "2a", 0.7034, 0.2517, 0.2947], ["Br", "2a", 0.9871, 0.3159, 0.6544]], "relaxed_in": "r²SCAN+rVV10", "starting_structure": "a measured one from the Crystallography Open Database"}, "values": {"sites": {"Cs1": {"Vzz_1e21_V_per_m2": 2.66, "asymmetry": 0.81, "isotope": "133Cs", "quadrupole_coupling_size_MHz": 0.221, "highest_NQR_line_MHz": 0.044}, "Cs2": {"Vzz_1e21_V_per_m2": 2.7, "asymmetry": 0.7, "isotope": "133Cs", "quadrupole_coupling_size_MHz": 0.224, "highest_NQR_line_MHz": 0.045}, "Hg1": {"Vzz_1e21_V_per_m2": -21.0, "asymmetry": 0.86, "Vzz_axis": "at 20° to its shortest bond (to I)", "isotope": "201Hg", "quadrupole_coupling_size_MHz": 196, "highest_NQR_line_MHz": 110}, "Hg2": {"Vzz_1e21_V_per_m2": -42.3, "asymmetry": 0.34, "Vzz_axis": "at 12° to its shortest bond (to I)", "isotope": "201Hg", "quadrupole_coupling_size_MHz": 395, "highest_NQR_line_MHz": 201}, "O": {"Vzz_1e21_V_per_m2": -15.2, "asymmetry": 0.78, "isotope": "17O", "quadrupole_coupling_size_MHz": 9.44, "highest_NQR_line_MHz": 2.59}, "H1": {"Vzz_1e21_V_per_m2": 4.05, "asymmetry": 0.12, "isotope": "2H", "quadrupole_coupling_size_MHz": 0.28, "highest_NQR_line_MHz": 0.218}, "H2": {"Vzz_1e21_V_per_m2": 3.91, "asymmetry": 0.13, "isotope": "2H", "quadrupole_coupling_size_MHz": 0.27, "highest_NQR_line_MHz": 0.211}, "I1": {"Vzz_1e21_V_per_m2": 61.9, "asymmetry": 0.03, "isotope": "127I", "quadrupole_coupling_size_MHz": 1029, "highest_NQR_line_MHz": 309}, "I2": {"Vzz_1e21_V_per_m2": 71.8, "asymmetry": 0.04, "isotope": "127I", "quadrupole_coupling_size_MHz": 1194, "highest_NQR_line_MHz": 358}, "I3": {"Vzz_1e21_V_per_m2": 65.2, "asymmetry": 0.09, "isotope": "127I", "quadrupole_coupling_size_MHz": 1085, "highest_NQR_line_MHz": 325}, "I4": {"Vzz_1e21_V_per_m2": 55.8, "asymmetry": 0.08, "isotope": "127I", "quadrupole_coupling_size_MHz": 928, "highest_NQR_line_MHz": 278}, "Br1": {"Vzz_1e21_V_per_m2": -16.5, "asymmetry": 0.87, "isotope": "79Br", "quadrupole_coupling_size_MHz": 123, "highest_NQR_line_MHz": 68.8}, "Br2": {"Vzz_1e21_V_per_m2": 16.5, "asymmetry": 0.54, "isotope": "79Br", "quadrupole_coupling_size_MHz": 123, "highest_NQR_line_MHz": 64.6}}}, "ground_state": {"method": "r²SCAN+rVV10", "program": "dft", "energy_above_hull_meV_per_atom": 0, "magnetic_order": "none"}, "notes_on_the_results": {"notes": ["We haven't compared a gradient at Hg1 and Hg2 with measurement, so the known error doesn't cover it.", "Where the asymmetry is near 1, Vzz's sign and axis say little.", "The remaining notes are on the crystal's structure and ground state.", "The ground state's band edges weren't searched for again with spin–orbit coupling, so its gap with that may be too wide."]}, "run_times": {"this_property": ["r²SCAN+rVV10 single point with electric field gradients (26 atoms, 48 k-points): 2.3 min on 4 vCPUs (Intel Xeon)."]}}